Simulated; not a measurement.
{"film": "amorphous In–Ga–Zn oxide (In:Ga:Zn = 2:1:1)", "defect": "an oxygen vacancy", "method": "Plane-wave PAW DFT in VASP 6.6.1, with the potentials In_d, Ga_d_GW, Zn, O and H, at 450 eV, in a periodic amorphous cell of about 72 metal atoms, made self-consistent at the one k-point (¼, ¼, ¼). Each run begins with a rough one in PBEsol, which in a charged cell gives a BRMIX warning, as it starts from neutral atoms. Every run is a single point at a structure that r²SCAN relaxed in our DFT code, in a cell that a learned potential had quenched. A defect's structure is a minimum from a search about one site. It needn't be the lowest there, nor its charge the stable one. The cell has one defect for about 100 O, and a uniform background cancels any charge. Its O are matched to the perfect film's by the least movement, which also names any vacant site, and a distance from the defect is from the nearest of that site and its H. r²SCAN and LAK are meta-GGAs, and HSE06 is a screened hybrid. A shift is a core electron's binding energy, as XPS sees it, less its element's mean in the perfect cell. An initial-state shift has no hole, and is that of the depth of r²SCAN's 1s level, for the metals too. A shift with the hole comes from the cost in total energy of taking an electron from one atom's O 1s, In 3d, Ga 2p or Zn 2p shell and out of the cell, while the valence electrons relax, without spin, and the atoms and the other core electrons are held. That cost less the 1s level's depth is set against its mean over eight O, or two atoms of that metal, drawn at random from the perfect cell, and the difference is added to the initial-state shift. A defect's cell is aligned with the perfect one on the levels of the half of the atoms that lie furthest from the defect. The atoms described are any hydroxyl's O, the nearest metal to any H on metal and, where electrons are trapped, the nearby metal or pair of metals whose spheres gain most s electrons in r²SCAN. Beside an H, those must also match the metals that hold the electrons in our DFT code. If that leaves no O or no metal, the most changed one is added, which is that within 4 Å whose 1s level the defect moves most, up or down. In, Ga and Zn count as bonded to O within 2.65, 2.35 and 2.5 Å, and to H within 2.45, 2.2 and 2.25, and H to O within 1.3.", "film's_making": "The film is modelled by 8 cubic, periodic and stoichiometric cells of 171 atoms, with no surface and no hydrogen of their own. A learned potential cooled each from a melt, at 10 K/ps from 1,900 to 700 K, at no pressure. r²SCAN relaxed the cells to zero pressure, though a cube keeps a shear stress of about 1 GPa, and aged them: it put a vacancy (neutral, and +2) or a proton at each O, or a hydride beside each metal atom, relaxed, undid that and relaxed again, and kept any form that was over 0.04 eV lower with no O–O or metal–metal bond. A wider search can still find lower ones. A sputtered or ALD film isn't made so, and its structure may differ.", "known_errors": "An initial-state shift can have the wrong sign beside a defect: in our first 450 or so defects, r²SCAN's hole added 0.4 to 1.0 eV at a hydroxyl, and took 0.3 to 1.0 eV from a metal with trapped electrons, 0.2 ± 0.1 from a hydride's metal and 0.1 ± 0.2 from an O beside a vacancy. Beside a charged defect that was alone, with no free carriers, the shifts would be roughly 0.2 eV higher for each positive charge and lower for each negative one, which can be 100% of them, and that isn't added. The few drawn atoms leave the zero of the shifts with a hole unsure by about 0.04 eV, or 8% of a shift of 0.5 eV. In five defects' cells, a cutoff of 600 eV or four k-points moved r²SCAN's shifts by at most 0.01 eV, or 2% of their mean size. Between gases, such shifts were within about 5% of those of PySCF with all electrons, though each metal had only two or three gases. No larger cell was tried, and no second code has repeated a film.", "lab_check": "Against hydroxyls' measured O 1s shifts in eight crystalline hydroxides and oxyhydroxides, r²SCAN's were 14% (0.16 eV) off on average, mostly too small, which passes our bar of 25%. LAK's and HSE06's were 12% off. In amorphous InGaZnO₄, ZnGa₂O₄ and ZnAl₂O₄, seven separations of O 1s from a metal's line, less the same in that metal's own oxide, were 92% (0.23 eV) off in r²SCAN, which misses that bar, though the sources themselves scatter by 0.1 to 0.3 eV. The shifts of metal–metal bonds in GaSe and InSe had the right sign and were 33% too small, but are too few for a test. No shift at a vacancy or a hydride was checked.", "series": "XPS shifts: oxygen vacancies in amorphous In–Ga–Zn oxide (In:Ga:Zn = 2:1:1)", "cell": {"name": "cell 5, site 146", "atoms_with_no_defect": "In36 Ga18 Zn18 O99", "side_Å": 13.19, "film's_density_g/cm³": 6.1}, "charge": "+2", "metals_about_the_vacant_site_in_the_perfect_film": "InGaZn", "atoms_within_4_Å_of_the_defect_or_described_below,_by_their_numbers_in_this_cell,_xyz_in_Å": "the vacant site: 0.00 0.00 0.00; Ga 42: -0.70 -1.73 0.90; Zn 54: 2.02 0.25 0.50; O 98: 1.26 -1.71 0.60; In 11: -0.79 1.95 -0.86; O 161: 1.42 1.92 -0.26; O 135: -2.35 -0.91 0.66; O 104: -0.77 2.64 1.06; O 75: -2.34 0.93 -1.94; O 153: -0.46 -1.78 2.68; O 147: -0.90 -3.12 -0.31; O 113: 0.28 2.14 -2.70; O 152: 2.67 0.37 2.41; O 119: 2.24 -0.56 -2.80; O 164: 3.67 -0.42 -0.22; In 32: 1.05 -3.46 -0.86; In 29: -3.56 -0.56 -1.07; In 14: 0.94 -0.64 3.74", "atoms": [{"line": "O 1s of atom 98", "is": "the most changed O within 4 Å", "neighbours_(and_how_many_O_each_metal_has)": "Ga at 1.97 Å (4 O), Ga at 1.99 Å (4 O), Zn at 2.11 Å (4 O), In at 2.30 Å (6 O)", "from_the_defect_Å": 2.21, "in_the_perfect_film": "Ga at 1.82 Å (4 O), In at 2.13 Å (5 O), Zn at 2.21 Å (5 O), In at 2.45 Å (6 O)", "moved_from_there_Å": 0.69, "initial-state_shift_in_r²SCAN_eV": 1.23, "of_which_the_change_from_the_perfect_film_eV": 1.51, "shift_with_the_hole_eV": {"r²SCAN": 1.11, "LAK": 1.13, "HSE06": 1.16}}, {"line": "Ga 2p of atom 42", "is": "the most changed metal within 4 Å", "neighbours": "O at 1.79, 1.85, 1.86 and 1.99 Å; nearest metal Zn at 2.88 Å", "from_the_defect_Å": 2.07, "in_the_perfect_film": "O at 1.79, 1.83, 1.85 and 1.89 Å; nearest metal Zn at 3.06 Å", "moved_from_there_Å": 0.43, "initial-state_shift_in_r²SCAN_eV": 0.79, "of_which_the_change_from_the_perfect_film_eV": 1.09, "shift_with_the_hole_eV": {"r²SCAN": 0.73, "LAK": 0.75, "HSE06": 0.82}}], "other_atoms_within_4_Å": {"columns": "the atom (and its neighbours), its distance from the defect in Å, its initial-state shift in r²SCAN, and the change in that from the perfect film, in eV", "rows": ["Zn 54 (4 O, was 5 O) 2.10 0.73 1.01", "In 11 (5 O, was 6 O) 2.28 0.36 0.87", "O 161 (In2GaZn) 2.41 0.41 0.87", "O 135 (In2GaZn) 2.60 0.55 0.34", "O 104 (In3) 2.95 -0.31 0.53", "O 75 (In2Ga) 3.18 0.18 0.41", "O 153 (InGaZn) 3.25 0.05 0.12", "O 147 (InGa2) 3.27 0.66 0.36", "O 113 (In2GaZn) 3.46 0.07 0.30", "O 152 (In3Zn) 3.62 0.64 0.12", "O 119 (InGaZn) 3.63 -0.09 0.19", "O 164 (In3Zn, was In2Zn) 3.70 0.24 0.46", "In 32 (6 O, was 5 O) 3.72 0.31 0.45", "In 29 (6 O) 3.76 -0.12 0.09", "In 14 (5 O) 3.91 0.07 0.11"]}, "initial-state_shifts_in_r²SCAN_of_the_cell's_98_O": {"mean_change_from_the_perfect_film_of_the_11_within_4_Å_eV": 0.47, "greatest_eV": {"here": 1.23, "at_the_same_sites_in_the_perfect_film": 0.77}, "number_over_+0.8_eV": {"here": 3, "at_the_same_sites_in_the_perfect_film": 0}}, "rough_addition_to_the_shifts_beside_the_defect_if_it_were_alone,_with_no_background_or_free_carriers,_as_a_point_charge_in_the_film's_calculated_static_permittivity_eV": 0.37, "mean_seconds_for_one_hole_on_16_vCPUs,_with_the_last_two_starting_from_r²SCAN's_orbitals": {"the start in PBEsol": 280, "r²SCAN": 494, "LAK": 612, "HSE06": 2380}, "run_times": ["r²SCAN ground state, with core levels and field gradients, in VASP, 2 runs (170 to 171 atoms): 479 to 950 s each on 16 vCPUs (AMD EPYC).", "single points with a core hole in r²SCAN, then LAK, then HSE06, in VASP, 2 runs (170 atoms): 3,164 to 4,368 s each on 16 vCPUs (AMD EPYC, Intel Xeon).", "LAK ground state, with core levels and field gradients, in VASP (170 atoms): 980 s on 16 vCPUs (AMD EPYC).", "HSE06 ground state, with core levels and field gradients, in VASP (170 atoms): 3,148 s on 16 vCPUs (AMD EPYC)."]}